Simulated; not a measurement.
{"formula": "NbNiRhIr", "space_group": "Pmmm", "property": "Bader charges", "method": {"name": "r²SCAN, with Bader's analysis of the density", "program": "our DFT code", "known_error": "In our tests on over 100 crystals, our DFT code's and VASP's mean charges of an element differed by 0.01 e in the median, and by about 0.3 e at most, in perchlorates, where our DFT code's match a calculation with all the electrons."}, "notes": ["A Bader charge is not an oxidation state: in a salt it's usually smaller, and in an alloy it also counts how the atoms share the space.", "Our own script averages the atoms' charges, and gives any maximum of the density on a bond between two like atoms of a non-metal or metalloid to those atoms.", "Electrons between the atoms, as in an electride, count as an atom's unless the density has a maximum there.", "The values leave out spin–orbit coupling.", "The remaining notes are on the crystal's structure and ground state.", "r²SCAN can give a metal moments that are too large, or that the real one lacks, and can choose the wrong order."], "values": {"mean_charges_e": {"Nb": 1.52, "Ni": -0.06, "Rh": -0.54, "Ir": -0.92}, "mean_basin_volumes_Å3": {"Nb": 11.7, "Ni": 11.2, "Rh": 15.2, "Ir": 17.6}}, "structure": {"cell": {"a": 3.7, "b": 3.881, "c": 3.876}, "sites": [["Nb", "1a", 0, 0, 0], ["Ni", "1g", 0, 0.5, 0.5], ["Rh", "1f", 0.5, 0.5, 0], ["Ir", "1d", 0.5, 0, 0.5]], "relaxed_in": "r²SCAN", "starting_structure": "a calculated one from the Alexandria database"}, "ground_state": {"method": "r²SCAN", "program": "our DFT code", "energy_above_hull_meV_per_atom": 27, "magnetic_order": "ferromagnetic"}, "run_times": {"this_property": ["Our DFT code, r²SCAN single point with Bader charges (4 atoms, 4,050 k-points, spin-polarised): 56 s on 16 vCPUs (AMD EPYC)."]}}